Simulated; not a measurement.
{"formula": "Rb2Np2PuSe6", "space_group": "C2/m", "property": "a calculation that gave no result", "of": {"calculation": "a calculation of effective masses"}, "method": {"name": "a calculation of effective masses, for the crystal as relaxed in r²SCAN+rVV10", "program": "dft"}, "notes": ["The remaining notes are on the crystal's structure and ground state.", "A partly filled 5f shell has several states in r²SCAN, and a calculation can end in one that is up to 0.1 eV per atom above the lowest, with another gap and another ranking of the magnetic orders.", "The ground state's moments on neptunium and plutonium are the spins alone, without the orbital moments that spin–orbit coupling brings. The real moments on neptunium and plutonium, and their order, may be quite different, or they may vanish.", "r²SCAN puts the filled 5f levels of neptunium and plutonium too high and the empty ones too low, so the real gap may be much wider than r²SCAN's.", "r²SCAN+rVV10 can choose the wrong magnetic order, or give one to a crystal that really has none."], "structure": {"cell": {"a": 7.31, "b": 12.717, "c": 8.377, "beta": 107.05}, "sites": [["Rb", "4g", 0, 0.167, 0], ["Np", "4h", 0, 0.334, 0.5], ["Pu", "2c", 0, 0, 0.5], ["Se", "4i", 0.2642, 0, 0.3054], ["Se", "8j", 0.2297, 0.1662, 0.6948]], "relaxed_in": "r²SCAN+rVV10", "starting_structure": "a calculated one from the Alexandria database"}, "ground_state": {"method": "r²SCAN+rVV10", "program": "dft", "energy_above_hull_meV_per_atom": 9, "magnetic_order": "antiferromagnetic"}, "notes_on_the_results": {"notes": ["There is no gap in r²SCAN+rVV10."]}, "run_times": {"this_calculation": ["r²SCAN+rVV10 single point with band energies, with its SCF unconverged (44 atoms, 80 k-points, bands at 62 k-points, spin-polarised): 66 min on 32 vCPUs (Intel Xeon).", "r²SCAN+rVV10 single point with band energies (44 atoms, 80 k-points, bands at 62 k-points, spin-polarised): 2.1 h on 32 vCPUs (Intel Xeon).", "Together these used 101 vCPU-hours."]}}